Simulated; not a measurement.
{"formula": "Cs2GeOS2", "space_group": "C2/m", "property": "band gap", "method": {"name": "HSE06, without phonons or spin–orbit coupling, but for the values that name the coupling", "program": "dft", "known_error": "In our tests on crystals other than halides to which it gave 4 to 6 eV, HSE06 missed 14 measured band gaps by 0.4 eV on average, nearly always too narrow, and 28 edges of absorption by as much, either way."}, "values": {"band_gap_eV": 4.09, "gap_type": "direct", "valence_top_at": "Γ", "conduction_bottom_at": "Γ", "least_direct_gap_eV": 4.09, "band_gap_with_spin_orbit_eV": 4.09}, "structure": {"cell": {"a": 14.008, "b": 6.959, "c": 9.837, "beta": 130.29}, "sites": [["Cs", "4i", 0.0636, 0, 0.31], ["Cs", "4i", 0.2911, 0, 0.1883], ["Ge", "4i", 0.3934, 0, 0.832], ["O", "4g", 0, 0.3162, 0], ["S", "4i", 0.2141, 0, 0.7675], ["S", "4i", 0.3936, 0, 0.6135]], "relaxed_in": "r²SCAN+rVV10", "starting_structure": "a calculated one, made by putting other elements into a structure from the Materials Project or the Crystallography Open Database and relaxing it with the learned potential PET-OMat"}, "ground_state": {"method": "r²SCAN+rVV10", "program": "dft", "energy_above_hull_meV_per_atom": 2, "band_gap_eV": 3.37, "magnetic_order": "none"}, "notes_on_the_results": {"notes": ["Spin–orbit coupling doesn't change the gap in r²SCAN on this structure, and so is taken not to change HSE06's."]}, "run_times": {"this_property": ["HSE06 single point with band energies (12 atoms, 18 k-points, bands at 4 k-points): 25 s on 16 vCPUs (Intel Xeon).", "r²SCAN single point, 2 runs (12 atoms): 10 s (36 k-points) and 35 s (108 k-points) on 4 vCPUs (Intel Xeon).", "r²SCAN single point with band energies (12 atoms, 36 k-points, bands at 61 k-points): 11 s on 16 vCPUs (Intel Xeon).", "r²SCAN single point with band energies (12 atoms, 36 k-points, bands at 5 k-points): 18 s on 4 vCPUs (Intel Xeon).", "r²SCAN+SOC single point with band energies (12 atoms, 36 k-points, with a search for the band edges over many further k-points): 12 s on 16 vCPUs (Intel Xeon).", "Together these used 17 vCPU-minutes.", "Of these, the runs added for a study of the band edges with spin–orbit coupling (methods run: r²SCAN, r²SCAN+SOC) used 10 vCPU-minutes.", "A calculation may also rest on runs that weren't added for it."]}}